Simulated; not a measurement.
{"formula": "PdSi2P3", "space_group": "Imm2", "property": "plasma frequency and Fermi velocity", "method": {"name": "r²SCAN", "program": "The DFT code and BoltzTraP2 26.3.1", "known_error": "In our tests on 28 metals, its plasma frequencies missed the measured ones by 13% in the median and were mostly too high, most of all in the magnets Fe and FeSn, at 1.7 and 2.6 times the measured."}, "notes": ["BoltzTraP2 interpolated the bands from 766 irreducible k-points. The sums over the Fermi surface are at 300 K, without spin–orbit coupling. The plasma frequency is Drude's, unscreened. All electrons are taken to have one mean free path λ, which isn't calculated. Correlations that make electrons heavier are left out."], "caution": "Some of these results are doubtful; see the notes after them.", "structure": {"cell": {"a": 3.547, "b": 11.308, "c": 5.483}, "sites": [["Pd", "2a", 0, 0, 0], ["Si", "4d", 0, 0.3325, 0.0135], ["P", "2b", 0, 0.5, 0.2357], ["P", "4d", 0, 0.1706, 0.2591]], "relaxed_in": "r²SCAN", "starting_structure": "a calculated one, made by putting other elements into a structure from the Materials Project or the Crystallography Open Database and relaxing it with the learned potential PET-OMat"}, "values": {"plasma_frequency_eV": 2.13, "rms_fermi_velocity_1e5_m_per_s": 5.17, "resistivity_times_mean_free_path_1e-16_ohm_m2": 57.2, "lowest_plasma_frequency_eV": 0.63, "highest_plasma_frequency_eV": 3.55, "resistivity_times_mean_free_path_along_best_axis_1e-16_ohm_m2": 20.7, "resistivity_times_mean_free_path_along_worst_axis_1e-16_ohm_m2": 530}, "ground_state": {"method": "r²SCAN", "program": "dft", "energy_above_hull_meV_per_atom": 20, "magnetic_order": "none"}, "notes_on_the_results": {"notes": ["The plasma frequency is 3.55 eV along a, 0.74 along c and 0.63 along b, with a root mean square of 2.13. On their own k-mesh, these sums have 0.12 states per eV and atom at the Fermi level.", "The resistivity times λ is 20.7 × 10⁻¹⁶ Ω m² along a, 424 along c and 530 along b, with a harmonic mean of 57.2.", "Its free electrons move almost only along one direction. Such a metal often opens a gap by a Peierls distortion, which needs a larger cell or less symmetry than the relaxation allows."]}, "run_times": {"this_property": ["r²SCAN single point with band energies (6 atoms, 432 k-points, bands at 112 k-points): 20 s on 4 vCPUs (AMD EPYC).", "r²SCAN single point with band energies, 4 runs (6 atoms, 432 k-points): from 8 s (bands at 308 k-points) to 15 s (bands at 320 k-points) on 16 vCPUs (AMD EPYC), summing to 47 s.", "BoltzTraP2, band interpolation and Boltzmann transport, 3 runs (6 atoms, 3 bands): from 4 s (112 irreducible k-points) to 6 s (766 irreducible k-points) on 4 vCPUs (AMD EPYC), summing to 15 s.", "Together these used 15 vCPU-minutes."]}}